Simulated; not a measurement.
{"formula": "Ba2RhPd3Ge4", "space_group": "P-4m2", "property": "optical response and colour of a metal", "method": {"name": "r²SCAN", "program": "dft", "known_error": "In our tests on 21 metals, its reflectance near 633 nm missed the measured one by 4 percentage points in the median, but by 19 to 28 in copper, TiN and AuAl₂, and in an earlier test by 38 in VN."}, "notes": ["The spectrum is that of independent particles, without local fields or spin–orbit coupling. The free electrons' damping isn't calculated, but taken as 0.1 eV. The transitions between bands are smeared by 0.1 eV, and their lifetimes, which would smooth peaks and dips, are left out.", "A reflectance is a flat surface's at normal incidence, and the colour is that of its mirror reflection in daylight. They and ε are means over polarisations. The film is free-standing and has that mean ε, and the sunlight is AM1.5G. The sphere is far smaller than the wavelength, and a value for a range is a mean over photon energy.", "The lowest plasmon is taken as the first energy at which ε₁ rises through zero with an ε₂ under 2, or under 5 if that zero is sharp. The strongest peak of energy loss can lie far higher. Over 8 eV ε₁ often grazes zero, so the plasmon can be many eV wide, and another zero could have counted. Its energy hasn't been tested against measurement."], "structure": {"cell": {"a": 4.431, "c": 10.678}, "sites": [["Ba", "2g", 0, 0.5, 0.2539], ["Rh", "1a", 0, 0, 0], ["Pd", "1b", 0.5, 0.5, 0], ["Pd", "2g", 0, 0.5, 0.6218], ["Ge", "1c", 0.5, 0.5, 0.5], ["Ge", "1d", 0, 0, 0.5], ["Ge", "2g", 0, 0.5, 0.8873]], "relaxed_in": "r²SCAN", "starting_structure": "a calculated one from the Alexandria database"}, "values": {"unscreened_plasma_energy_of_free_electrons_eV": 4.37, "least_unscreened_plasma_energy_over_polarisations_eV": 2.57, "polarisation_of_plasmon_and_onset": "across c", "lowest_plasmon_eV": 12.27, "interband_onset_eV": null, "reflectance_percent": {"450 nm": 41, "550 nm": 55, "633 nm": 61, "650 nm": 62}, "permittivity_at_633_nm": {"ε1": -7.3, "ε2": 11}, "interband_ε2": {"0.5 eV": 44, "0.75 eV": 35, "1 eV": 42, "1.25 eV": 24, "1.5 eV": 20, "2 eV": 11, "3 eV": 6.1, "5 eV": 7.7}, "plasmonic_quality_−ε1/ε2_at_633_nm": 0.63, "colour_CIELAB": {"L*": 79, "a*": -2, "b*": 13, "C*": 14}, "sunlight_absorbed_by_an_opaque_piece_percent": 39, "daylight_through_a_10_nm_film_percent": 39, "width_of_hyperbolic_range_eV": 0.0, "absorption_of_a_small_sphere_in_water_um2_per_um3": {"400 to 700 nm": 30, "700 to 1350 nm": 5.3}, "mean_interband_ε2_from_800_to_2500_nm": 32}, "ground_state": {"method": "r²SCAN", "program": "dft", "energy_above_hull_meV_per_atom": 72, "magnetic_order": "none"}, "notes_on_the_results": {"notes": ["The free electrons' plasma energy is 4.37 eV (5.0 across c and 2.6 along c). The plasmon is given for light polarised across c, where the crystal conducts best. That polarisation's ε₁ first rises through zero at 3.43 eV, but with an ε₂ of 6.2 that is too damped to count as a plasmon. The lowest zero that is sharp, or has little loss, is the plasmon at 12.27 eV.", "Up to 8 eV, the mean ε₂ of the transitions between bands has a local peak of 7.7 at 5.0 eV. For light polarised across c, the ε₂ of the transitions between bands is already over 1 at 0.3 eV, the lowest energy that is looked at, so no onset is given. A clear window, in which it stays under 1 just above the plasmon, is looked for only where the plasmon lies under 5 eV.", "The absorption of a small sphere of it in water has no strong, clear peak between 0.5 and 5 eV. The sphere's plasmon needs ε₁ near −3.5 and a small ε₂.", "From 5.09 eV to 7.05 eV, ε₁ is negative for one polarisation and positive for another, and that is the widest of several such stretches. But to count as hyperbolic it has to be larger in size than ε₂ in both, and no such range is 0.05 eV wide. Within that stretch it comes nearest at 5.70 eV, where ε is 0.72 + 5.0i across c and −0.87 + 6.0i along c."]}, "run_times": {"this_property": ["r²SCAN single point with independent-particle optics (10 atoms, 294 k-points, 147-point k-mesh for the optics, 168 bands, k·p interpolation between the k-points): 2.1 min on 4 vCPUs (Intel Xeon)."]}}